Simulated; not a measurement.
{"formula": "KBa2IrO4", "space_group": "I4/mmm", "property": "Mössbauer parameters", "of": {"nucleus": "193Ir"}, "method": {"name": "r²SCAN", "program": "dft", "known_error": "These runs use the DFT code's usual PAW data, as the ground state did."}, "notes": ["The hyperfine field rests on the calculated magnetic order, leaves out its orbital and dipolar parts, which can be as large, and isn't given as a value. It has hardly been tested at this nucleus, and may be several times off.", "Spin–orbit coupling is left out, which can move the gradients at and beside Ir. In our tests it moved some heavy elements' by next to nothing, and Bi's in Bi₂Se₃ by over half.", "The gradients are those of the magnetic state, whose order, uneven filling of the orbitals or slight distortion can give a site a gradient or an asymmetry that the structure's symmetry forbids.", "The gradient at Ir depends on how its open d shell is filled, which spin–orbit coupling, left out here, can change. In our tests on four salts of Fe with nearly degenerate d orbitals, the splittings were mostly 1.6 to 3 times too large.", "The remaining notes are on the crystal's structure and ground state.", "The magnetic orders were compared without spin–orbit coupling, which is strong on Ir, and can change which is lowest.", "r²SCAN can choose the wrong magnetic order, or give one to a crystal that really has none."], "caution": "The crystal's structure or ground state is in some doubt; see the notes after the results.", "structure": {"cell": {"a": 6.297, "c": 7.185}, "sites": [["K", "2a", 0, 0, 0], ["Ba", "4d", 0, 0.5, 0.25], ["Ir", "2b", 0, 0, 0.5], ["O", "8h", 0.2799, 0.2799, 0]], "relaxed_in": "r²SCAN", "starting_structure": "a calculated one from the Alexandria database"}, "values": {"sites": {"Ir": {"isomer_shift_mm_per_s": 0.93, "quadrupole_splitting_mm_per_s": 4.45, "Vzz_1e21_V_per_m2": 26.7, "asymmetry": 0.72, "Vzz_axis": "along c", "contact_hyperfine_field_T": null}}}, "ground_state": {"method": "r²SCAN", "program": "dft", "energy_above_hull_meV_per_atom": 18, "magnetic_order": "antiferromagnetic"}, "notes_on_the_results": {"notes": ["The parameters are for atoms at rest. Velocities are for the γ ray of 73 keV. The splitting has the sign of eQVzz, for the ground level's tabulated quadrupole moment Q of +751 mb (Stone, IAEA, INDC(NDS)-0833, 2021).", "At Ir the calculation gives a contact hyperfine field of size 74.9 T.", "By Löwdin's projections in the DFT code, Ir's d orbitals hold 7.20 electrons, and dxy + dx²−y² − (dxz + dyz)/2 − dz² is −0.99, with z along the axis of Vzz. These counts move charge from anions to cations, so they compare only between sites with like neighbours, and to about 0.03 electron. A positive imbalance makes Vzz more positive, but uneven p orbitals, which aren't counted, often outweigh it.", "The isomer shift is against Ir metal, from the density at the nucleus by a straight line that is fitted to the measured shifts of 7 sites. So few sites make the known error itself unsure, and five of them are complex ions, which we calculated in salts of our own choice.", "The remaining notes are on the crystal's structure and ground state.", "In its magnetic order, a distortion strains the crystal by up to 1.8% and shifts atoms by up to 0.03 Å, which is averaged out in the structure that is given.", "Without a U, the gap in r²SCAN of a compound with moments on an open d shell can be several times too narrow."]}, "run_times": {"this_property": ["r²SCAN single point with electric field gradients (16 atoms, 144 k-points, spin-polarised): 39 s on 4 vCPUs (Intel Xeon).", "r²SCAN single point (16 atoms, 144 k-points, spin-polarised): 34 s on 16 vCPUs (Intel Xeon).", "Together these used 12 vCPU-minutes."]}}